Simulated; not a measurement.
{"guest": "Cl", "face": "Mo(110)", "about": "Cl in place of Mo, from the face inwards. That bears on whether it gathers at the face of a growing film of Mo, or is buried in it. The face was cut from the crystal with a = 3.15 Å.", "method": "Plane-wave PAW DFT in VASP 6.6.1, with its usual datasets at 450 eV. rev-vdW-DF2 made the structures, from the proposals of the learned potential PET-MAD. RPBE, BEEF-vdW and r²SCAN+rVV10 are single points on those, with all lengths scaled to each one's own lattice. The face is an ideal one, in a small cell with no other defect, and energies are electronic unless they say otherwise. The slab is Mo48, 11.1 Å thick with its lowest 16 atoms held, in a cell of 0.56 nm² by 24.6 Å. Its k-mesh is 3×3 for structures and 5×5 for energies, which are extrapolated from a Gaussian smearing of 0.2 eV, and have a dipole correction. The slab's runs have no spin, and each state was tested for a magnet from one start in rev-vdW-DF2. Against rev-vdW-DF2's, lengths are +0.9% in RPBE, +0.6% in BEEF-vdW, +0.0% in r²SCAN+rVV10. The guest is counted from HCl less ½ H2, in the gas, and the atom that it replaces from solid Mo.", "search": "One Mo atom was replaced in each of 3 of its planes. At each site, PET-MAD relaxed 32 starts up to 1.5 Å off the site, and DFT the lowest one or two that stayed within 2.4 Å of it and left the other atoms on theirs. Any structure in which whole planes of the film had slid was set aside, even if lower, since these values are for the unfaulted film. The guest may be lower between the atoms, on top of the face, or where a neighbour has filled the site, none of which is sought here, and nor is any barrier.", "known_errors": ["Our check against measurements, mostly quoted ones, had only lone atoms in pure metals, with no halogen and only two on a lattice site. It added the interstitials' zero-point energies. For the deepest H's energy against the enthalpy of solution in the bulk, in 14 cases (H), rev-vdW-DF2 was off by a mean 0.11 eV (24% of their mean size), and by 21% in the changes between them, which met our mark. The first figure is 42% in RPBE, 52% in BEEF-vdW and 23% in r²SCAN+rVV10. For the face's state against the deepest, beside the enthalpy of segregation, in 15 cases (C, S, Si and H), rev-vdW-DF2 was off by a mean 0.29 eV (23% of their mean size), and by 56% in the changes between them, which missed our mark. The first figure is 25% in RPBE, 25% in BEEF-vdW and 30% in r²SCAN+rVV10. Those on a lattice site were off by 0.70 eV (50%) and 0.75 eV (79%), against measurements that we had marked beforehand as weak.", "In random samples, the differences between a case's states and tops moved by a mean 0.01 eV (1% of their mean size) and at most 0.10 eV, in 174 cases, with two more k-points each way in rev-vdW-DF2. Lone atoms' formation energies then moved by a mean 0.01 eV (1% of their mean size) and at most 0.14 eV, in 171 cases. The Bader charges' grid wasn't tested.", "Our DFT code, a second code with its own datasets, differed on the energies between states and tops by a mean 0.02 eV (1% of their mean size) and at most 0.14 eV, in 122 cases, and in r²SCAN+rVV10 by a mean 0.02 eV (1% of their mean size) and at most 0.15 eV, in 122 cases. It didn't repeat the formation energies.", "On lattice sites, a larger slab moved those differences in rev-vdW-DF2 by a mean 0.11 eV (13% of their mean size) and at most 0.53 eV, in 18 cases, and the formation energies by a mean 0.09 eV (5% of their mean size) and at most 0.59 eV, in 20 cases.", "Between the atoms, a larger slab moved those differences in rev-vdW-DF2 by a mean 0.08 eV (4% of their mean size) and at most 0.37 eV, in 9 cases, and the formation energies by a mean 0.05 eV (4% of their mean size) and at most 0.20 eV, in 9 cases.", "With three times the starts, on the same potential, 1 of 119 states and 1 of 15 tops were new or over 0.05 eV lower."], "sites": [{"site_under_the_outermost_atoms_Å": 0.0, "the_guest_lies": "beside or over the vacancy, rather than in it", "formation_energy_eV": {"rev-vdW-DF2": -1.0, "RPBE": -0.56, "BEEF-vdW": -0.87, "r²SCAN+rVV10": -1.07, "range": "0.51 eV, 58% of their mean size", "signs": "agree"}, "energy_over_that_at_4.4_Å_eV": {"rev-vdW-DF2": -4.48, "RPBE": -4.8, "BEEF-vdW": -4.79, "r²SCAN+rVV10": -5.06, "range": "0.58 eV, 12% of their mean size", "signs": "agree"}, "in_rev-vdW-DF2": {"move_off_the_site_Å": 1.96, "height_over_the_clean_face's_outermost_atoms_Å": 1.49, "nearest_neighbours_Å": {"Mo": [2.45, 2.71, 2.71]}, "bader_charge_e": -0.62, "largest_move_of_a_film_atom_Å": 0.11, "it_and_its_neighbours_Å": "Cl 0.00 0.00 1.49; Mo -1.59 1.12 0.00; Mo 1.09 1.97 -0.01; Mo -1.50 -1.69 -0.01"}}, {"site_under_the_outermost_atoms_Å": 2.1, "the_guest_lies": "in the site", "formation_energy_eV": {"rev-vdW-DF2": 3.54, "RPBE": 4.29, "BEEF-vdW": 3.98, "r²SCAN+rVV10": 4.03, "range": "0.75 eV, 19% of their mean size", "signs": "agree"}, "energy_over_that_at_4.4_Å_eV": {"rev-vdW-DF2": 0.06, "RPBE": 0.05, "BEEF-vdW": 0.06, "r²SCAN+rVV10": 0.04, "range": "0.02 eV, of values near zero", "signs": "agree"}, "in_rev-vdW-DF2": {"move_off_the_site_Å": 0.37, "height_over_the_clean_face's_outermost_atoms_Å": -1.76, "nearest_neighbours_Å": {"Mo": [2.36, 2.37, 2.73, 2.74, 2.74, 2.75]}, "bader_charge_e": -0.73, "largest_move_of_a_film_atom_Å": 0.15, "it_and_its_neighbours_Å": "Cl 0.00 0.00 -1.76; Mo 1.34 -0.94 -0.06; Mo -1.34 0.95 -0.06; Mo -0.01 -2.70 -2.13; Mo -2.56 -0.91 -2.13; Mo 2.55 0.92 -2.13; Mo 0.01 2.72 -2.13"}}, {"site_under_the_outermost_atoms_Å": 4.4, "the_guest_lies": "in the site", "formation_energy_eV": {"rev-vdW-DF2": 3.48, "RPBE": 4.24, "BEEF-vdW": 3.92, "r²SCAN+rVV10": 3.99, "range": "0.76 eV, 19% of their mean size", "signs": "agree"}, "in_rev-vdW-DF2": {"move_off_the_site_Å": 0.42, "height_over_the_clean_face's_outermost_atoms_Å": -4.7, "nearest_neighbours_Å": {"Mo": [2.46, 2.46, 2.52, 2.52, 2.82, 2.95, 2.95]}, "bader_charge_e": -0.74, "largest_move_of_a_film_atom_Å": 0.09, "it_and_its_neighbours_Å": "Cl 0.00 0.00 -4.70; Mo 1.43 -0.69 -6.58; Mo -1.13 1.12 -6.58; Mo 0.13 -2.49 -4.36; Mo -2.39 -0.71 -4.36; Mo -1.18 -1.67 -6.65; Mo 2.71 1.11 -4.37; Mo 0.14 2.93 -4.37"}}], "run_times": ["rev-vdW-DF2 single points on a crystal at several volumes in VASP (1 atoms): 353 s on 16 vCPUs (AMD EPYC).", "RPBE single points on a crystal at several volumes in VASP (1 atoms): 25 s on 16 vCPUs (AMD EPYC).", "BEEF-vdW single points on a crystal at several volumes in VASP (1 atoms): 420 s on 16 vCPUs (AMD EPYC).", "r²SCAN+rVV10 single points on a crystal at several volumes in VASP (1 atoms): 94 s on 16 vCPUs (AMD EPYC).", "a search with the learned potential PET-MAD, 4 runs (48 atoms): 31 to 70 s each on 16 vCPUs (AMD EPYC, Intel Xeon).", "rev-vdW-DF2 relaxation of a slab in VASP, with the learned potential PET-MAD choosing the steps, 8 runs (48 atoms): 547 to 2,216 s each on 16 vCPUs (AMD EPYC, Intel Xeon).", "rev-vdW-DF2 single point on a slab in VASP, with Bader's charges by critic2, 4 runs (48 atoms): 701 to 1,090 s each on 16 vCPUs (AMD EPYC).", "RPBE, BEEF-vdW and r²SCAN+rVV10 single points on a slab in VASP, 4 runs (48 atoms): 2,404 to 4,560 s each on 16 vCPUs (AMD EPYC, Intel Xeon).", "rev-vdW-DF2 test for spin in VASP, 4 runs (48 atoms): 1,653 to 2,631 s each on 16 vCPUs (AMD EPYC, Intel Xeon).", "rev-vdW-DF2 relaxation of a molecule, and its single points in four functionals, in VASP, 2 runs (2 atoms): 132 to 182 s each on 16 vCPUs (AMD EPYC)."]}